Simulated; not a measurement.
{"formula": "Na3POS3", "space_group": "Cmc2_1", "property": "Seebeck coefficient against doping and temperature", "of": {"carriers": "holes"}, "method": {"name": "Boltzmann equation at a constant relaxation time, on r²SCAN's bands with spin–orbit coupling", "program": "The DFT code and BoltzTraP2 26.3.1", "known_error": "In our only tests with gaps over 1 eV in r²SCAN, on three oxides and TiCoSb, whose gaps reach 2.2 eV, it fell short of all 14 measured coefficients, typically by a third."}, "notes": ["BoltzTraP2 interpolated the bands from 98 k-points that symmetry leaves distinct, and misses further points near the edges by about 1 meV.", "Each mass is that of one parabolic band with as many holes and the same conductivity or Seebeck coefficient.", "The values without an axis are for grains of all orientations side by side.", "While one sign of carrier conducts, the coefficient depends on how the relaxation time changes with energy, and not on its length. The second set of values has scattering in proportion to the density of states, which in doped crystals missed measurements by more, nearly always falling short, and sometimes had the wrong sign.", "Doping only moves the Fermi level in the static crystal's bands, which is crude at 10²¹ per cm³. Phonon drag and polarons are left out, and whether the crystal can be so doped or so heated isn't calculated.", "The remaining notes are on the crystal's structure and ground state.", "The gap in r²SCAN is typically 20 to 30% too narrow, by our tests."], "caution": "Some of these results are doubtful; see the notes after them.", "structure": {"cell": {"a": 9.51, "b": 11.568, "c": 5.89}, "sites": [["Na", "4a", 0, 0.1293, 0], ["Na", "8b", 0.202, 0.3825, 0.0459], ["P", "4a", 0, 0.2942, 0.4355], ["O", "4a", 0, 0.3033, 0.1765], ["S", "4a", 0, 0.1199, 0.5208], ["S", "8b", 0.1792, 0.3674, 0.5626]], "relaxed_in": "r²SCAN", "starting_structure": "a measured one from the Crystallography Open Database"}, "values": {"net_doping_per_cm3": [1e+18, 1e+19, 1e+20, 1e+21], "seebeck_coefficient_microvolt_per_K": {"300 K": [716, 517, 322, 141], "600 K": [790, 591, 393, 197], "900 K": [822, 624, 426, 227]}, "seebeck_coefficient_with_scattering_by_density_of_states_microvolt_per_K": {"300 K": [631, 433, 239, 79], "600 K": [750, 551, 355, 171], "900 K": [802, 604, 406, 214]}, "seebeck_coefficient_by_axis_microvolt_per_K": {"a": {"300 K": [722, 523, 326, 132], "600 K": [780, 582, 383, 185], "900 K": [816, 618, 420, 222]}, "b": {"300 K": [689, 490, 295, 114], "600 K": [768, 570, 372, 177], "900 K": [808, 610, 412, 215]}, "c": {"300 K": [798, 600, 404, 213], "600 K": [836, 638, 439, 237], "900 K": [846, 648, 449, 247]}}, "conductivity_over_relaxation_time_1e18_per_ohm_m_s": {"300 K": [0.0044, 0.044, 0.42, 3.3], "600 K": [0.0025, 0.025, 0.25, 2.2], "900 K": [0.0019, 0.019, 0.19, 1.7]}, "conductivity_over_relaxation_time_by_axis_1e18_per_ohm_m_s": {"a": {"300 K": [0.004, 0.04, 0.39, 3.2], "600 K": [0.0022, 0.022, 0.22, 1.9], "900 K": [0.0016, 0.016, 0.16, 1.5]}, "b": {"300 K": [0.0072, 0.071, 0.68, 4.6], "600 K": [0.0033, 0.033, 0.33, 2.8], "900 K": [0.0023, 0.023, 0.23, 2.0]}, "c": {"300 K": [0.002, 0.02, 0.2, 2.1], "600 K": [0.002, 0.02, 0.2, 2.0], "900 K": [0.0017, 0.017, 0.17, 1.7]}}, "fermi_level_below_the_valence_band_top_eV": {"300 K": [-0.16, -0.1, -0.04, 0.03], "600 K": [-0.38, -0.26, -0.14, -0.01], "900 K": [-0.61, -0.44, -0.26, -0.07]}, "conductivity_mass_in_electron_masses": {"300 K": [6.4, 6.4, 6.6, 8.6], "600 K": [11, 11, 11, 13], "900 K": [15, 15, 15, 16]}, "seebeck_mass_in_electron_masses": {"300 K": [5.6, 5.6, 5.6, 5.6], "600 K": [4.9, 5.0, 4.9, 4.7], "900 K": [4.3, 4.3, 4.2, 4.0]}, "highest_power_factor_over_relaxation_time_1e10_W_per_m_K2_s": {"300 K": 7.0, "600 K": 8.6, "900 K": 9.0}, "doping_at_that_power_factor_per_cm3": {"300 K": 6e+20, "600 K": 1e+21, "900 K": 1e+21}, "seebeck_coefficient_at_that_power_factor_microvolt_per_K": {"300 K": 180, "600 K": 197, "900 K": 227}, "gap_of_these_bands_eV": 3.42}, "ground_state": {"method": "r²SCAN", "program": "dft", "energy_above_hull_meV_per_atom": 0, "magnetic_order": "none"}, "notes_on_the_results": {"notes": ["The holes are so heavy that they may hop rather than move in bands, which the calculation assumes.", "The bands have a gap of 3.42 eV, against a gap of 3.42 eV without spin–orbit coupling.", "Within 0.3 eV of their top, the valence bands have maxima at Γ (one valley), at a point near k = (0, 0.75, 0) (2 valleys, in one spin–orbit branch, 0.03 eV lower), at the zone-boundary point k = (0, 1, 0) (one valley, in one spin–orbit branch, 0.05 eV lower), at the zone-boundary point k = (0, 0, 0.5) (one valley, 0.05 eV lower) and further off at other points. Here k is in the reciprocal axes of the conventional cell. Valleys with a barrier of under 15 meV between them count as one. Where the coupling parts the spins, a valley that is named for a point may lie beside it.", "The highest power factor is sought among the dopings of 10¹⁷ to 10²¹ per cm³ that give the coefficient the carriers' own sign, and leave the Fermi level within 0.5 eV of the gap. At 600 and 900 K it is still rising at one of those limits."]}, "run_times": {"this_property": ["r²SCAN+SOC single point with band energies, 3 runs (16 atoms, 32 k-points): from 24 s (bands at 27 k-points) to 61 s (bands at 69 k-points) on 16 vCPUs (Intel Xeon), summing to 1.9 min.", "BoltzTraP2, band interpolation and Boltzmann transport (16 atoms, 22 bands, 98 irreducible k-points): 7 s on 4 vCPUs (AMD EPYC).", "BoltzTraP2, band interpolation and search for valleys (16 atoms, 22 bands, 98 irreducible k-points): 3 s on 4 vCPUs (AMD EPYC).", "Together these used 31 vCPU-minutes."]}}